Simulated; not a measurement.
{"series": "Permittivity and gap: rutile TiO₂, as a (001) film strained towards the lattice of IrO₂", "what_changes": "the share of the misfit", "about": "These values are gathered from the members' own records, and the series may have further members that aren't given here. A pair of members is compared in the methods that have both. The methods disagree on it if two put it in opposite orders, each by more than any stated margin, and it's otherwise too close to tell if one is within that margin. Signs are counted likewise. A percentage is null where the mean size is within the margin. Agreement between methods doesn't show that they're right.", "quantities": [{"quantity": "1000 over the static permittivity normal to the film", "methods_and_checks": ["DFT in VASP at 0 K, in small ordered cells, from structures that the learned potential PET-MAD proposed. Each functional has its own relaxations. A ferroelectric cell's permittivity is that of one frozen domain. So a dopant or strain that makes it more polar can lower it here, and yet raise it at room temperature, by bringing the Curie point nearer. No such permittivity has a check against measurements. Of the checks against measurements that bear on such cells, r²SCAN+rVV10 passed 1 and missed 3, as the members' records say. Undoped rutile TiO₂ is much too soft here. Its permittivity in r²SCAN+rVV10 is about 270 along a and 440 along c, against a measured 90 and 167 at room temperature, and 115 and 251 at 4 K (Samara and Peercy). So it probably turns polar too readily with strain or dopants. In PBEsol even the stress-free crystal distorts, by its vibration at (½, ½, ¼), which the real one doesn't."], "members": [{"member": "0%", "note": "Its own record lists a doubt.", "r²SCAN+rVV10": 2.3, "PBEsol": 1.1, "LDA": 3.0}, {"member": "25%", "note": "Its own record lists a doubt.", "r²SCAN+rVV10": 2.8, "PBEsol": 1.2, "LDA": 3.6}, {"member": "50%", "note": "Its own record lists a doubt.", "r²SCAN+rVV10": 3.3, "PBEsol": 1.7, "LDA": 4.1}, {"member": "100%", "r²SCAN+rVV10": 4.0, "PBEsol": 2.5, "LDA": 4.8}], "agreement": {"margin": 0.3, "all methods": {"on_each_member's_sign": {"agree": 4, "disagree": 0}, "on_each_pair's_order": {"agree": 5, "disagree": 0, "too_close_to_tell": 1}}, "PBEsol against r²SCAN+rVV10": {"on_each_member's_sign": {"agree": 4, "disagree": 0}, "on_each_pair's_order": {"agree": 5, "disagree": 0, "too_close_to_tell": 1}, "mean_difference": -1.47, "mean_absolute_difference_as_percent_of_the_mean_size": 47.6, "mean_absolute_difference_in_changes_between_members_as_percent_of_their_mean_size": 23.2}, "LDA against r²SCAN+rVV10": {"on_each_member's_sign": {"agree": 4, "disagree": 0}, "on_each_pair's_order": {"agree": 6, "disagree": 0}, "mean_difference": 0.775, "mean_absolute_difference_as_percent_of_the_mean_size": 25.0, "mean_absolute_difference_in_changes_between_members_as_percent_of_their_mean_size": 5.4}}}, {"quantity": "1000 over the mean static permittivity", "methods_and_checks": ["DFT in VASP at 0 K, in small ordered cells, from structures that the learned potential PET-MAD proposed. Each functional has its own relaxations. A ferroelectric cell's permittivity is that of one frozen domain. So a dopant or strain that makes it more polar can lower it here, and yet raise it at room temperature, by bringing the Curie point nearer. No such permittivity has a check against measurements. Of the checks against measurements that bear on such cells, r²SCAN+rVV10 passed 1 and missed 3, as the members' records say. Undoped rutile TiO₂ is much too soft here. Its permittivity in r²SCAN+rVV10 is about 270 along a and 440 along c, against a measured 90 and 167 at room temperature, and 115 and 251 at 4 K (Samara and Peercy). So it probably turns polar too readily with strain or dopants. In PBEsol even the stress-free crystal distorts, by its vibration at (½, ½, ¼), which the real one doesn't."], "members": [{"member": "0%", "note": "Its own record lists a doubt.", "r²SCAN+rVV10": 3.1, "PBEsol": 2.0, "LDA": 4.1}, {"member": "25%", "note": "Its own record lists a doubt.", "r²SCAN+rVV10": 3.8, "PBEsol": 2.0, "LDA": 4.8}, {"member": "50%", "note": "Its own record lists a doubt.", "r²SCAN+rVV10": 4.4, "PBEsol": 2.8, "LDA": 5.4}, {"member": "100%", "r²SCAN+rVV10": 5.2, "PBEsol": 3.7, "LDA": 6.1}], "agreement": {"margin": 0.3, "all methods": {"on_each_member's_sign": {"agree": 4, "disagree": 0}, "on_each_pair's_order": {"agree": 5, "disagree": 0, "too_close_to_tell": 1}}, "PBEsol against r²SCAN+rVV10": {"on_each_member's_sign": {"agree": 4, "disagree": 0}, "on_each_pair's_order": {"agree": 5, "disagree": 0, "too_close_to_tell": 1}, "mean_difference": -1.5, "mean_absolute_difference_as_percent_of_the_mean_size": 36.4, "mean_absolute_difference_in_changes_between_members_as_percent_of_their_mean_size": 31.9}, "LDA against r²SCAN+rVV10": {"on_each_member's_sign": {"agree": 4, "disagree": 0}, "on_each_pair's_order": {"agree": 6, "disagree": 0}, "mean_difference": 0.975, "mean_absolute_difference_as_percent_of_the_mean_size": 23.6, "mean_absolute_difference_in_changes_between_members_as_percent_of_their_mean_size": 4.3}}}, {"quantity": "the permittivity between fields of ±1 MV/cm normal to the film", "methods_and_checks": ["DFT in VASP at 0 K, in small ordered cells, from structures that the learned potential PET-MAD proposed. Each functional has its own relaxations. Of the checks against measurements that bear on such cells, r²SCAN+rVV10 passed none and missed 1, as the members' records say."], "members": [{"member": "0%", "note": "Its own record lists a doubt.", "r²SCAN+rVV10": 304.0, "PBEsol": 415.0, "LDA": 272.0}, {"member": "25%", "note": "Its own record lists a doubt.", "r²SCAN+rVV10": 278.0, "PBEsol": 377.0, "LDA": 243.0}, {"member": "50%", "note": "Its own record lists a doubt.", "r²SCAN+rVV10": 254.0, "PBEsol": 343.0, "LDA": 223.0}, {"member": "100%", "r²SCAN+rVV10": 227.0, "PBEsol": 298.0, "LDA": 196.0}], "agreement": {"margin": 8.2, "all methods": {"on_each_member's_sign": {"agree": 4, "disagree": 0}, "on_each_pair's_order": {"agree": 6, "disagree": 0}}, "PBEsol against r²SCAN+rVV10": {"on_each_member's_sign": {"agree": 4, "disagree": 0}, "on_each_pair's_order": {"agree": 6, "disagree": 0}, "mean_difference": 92.5, "mean_absolute_difference_as_percent_of_the_mean_size": 34.8, "mean_absolute_difference_in_changes_between_members_as_percent_of_their_mean_size": 51.0}, "LDA against r²SCAN+rVV10": {"on_each_member's_sign": {"agree": 4, "disagree": 0}, "on_each_pair's_order": {"agree": 6, "disagree": 0}, "mean_difference": -32.2, "mean_absolute_difference_as_percent_of_the_mean_size": 12.1, "mean_absolute_difference_in_changes_between_members_as_percent_of_their_mean_size": 5.1}}}, {"quantity": "the gap, in eV", "methods_and_checks": ["DFT in VASP at 0 K, in small ordered cells, from structures that the learned potential PET-MAD proposed. Each functional has its own relaxations, but for the hybrids and any G₀W₀, which are on the r²SCAN+rVV10 structures. Of the checks against measurements that bear on such cells, HSE06 passed 1 and missed none, as the members' records say."], "members": [{"member": "0%", "note": "Its own record lists a doubt.", "r²SCAN+rVV10": 2.21, "PBEsol": 1.87, "LDA": 1.84, "HSE06": 3.4, "dielectric-dependent hybrid": 3.0}, {"member": "25%", "note": "Its own record lists a doubt.", "r²SCAN+rVV10": 2.21, "PBEsol": 1.85, "LDA": 1.84, "HSE06": 3.41, "dielectric-dependent hybrid": 3.0, "G₀W₀": 3.57}, {"member": "50%", "note": "Its own record lists a doubt.", "r²SCAN+rVV10": 2.22, "PBEsol": 1.85, "LDA": 1.84, "HSE06": 3.43, "dielectric-dependent hybrid": 3.01}, {"member": "100%", "r²SCAN+rVV10": 2.24, "PBEsol": 1.87, "LDA": 1.86, "HSE06": 3.47, "dielectric-dependent hybrid": 3.03}], "agreement": {"margin": 0.02, "all methods": {"on_each_member's_sign": {"agree": 4, "disagree": 0}, "on_each_pair's_order": {"agree": 0, "disagree": 0, "too_close_to_tell": 6}}, "PBEsol against r²SCAN+rVV10": {"on_each_member's_sign": {"agree": 4, "disagree": 0}, "on_each_pair's_order": {"agree": 0, "disagree": 0, "too_close_to_tell": 6}, "mean_difference": -0.36, "mean_absolute_difference_as_percent_of_the_mean_size": 16.2, "mean_absolute_difference_in_changes_between_members_as_percent_of_their_mean_size": null}, "LDA against r²SCAN+rVV10": {"on_each_member's_sign": {"agree": 4, "disagree": 0}, "on_each_pair's_order": {"agree": 0, "disagree": 0, "too_close_to_tell": 6}, "mean_difference": -0.375, "mean_absolute_difference_as_percent_of_the_mean_size": 16.9, "mean_absolute_difference_in_changes_between_members_as_percent_of_their_mean_size": null}, "HSE06 against r²SCAN+rVV10": {"on_each_member's_sign": {"agree": 4, "disagree": 0}, "on_each_pair's_order": {"agree": 2, "disagree": 0, "too_close_to_tell": 4}, "mean_difference": 1.21, "mean_absolute_difference_as_percent_of_the_mean_size": 54.4, "mean_absolute_difference_in_changes_between_members_as_percent_of_their_mean_size": null}, "dielectric-dependent hybrid against r²SCAN+rVV10": {"on_each_member's_sign": {"agree": 4, "disagree": 0}, "on_each_pair's_order": {"agree": 2, "disagree": 0, "too_close_to_tell": 4}, "mean_difference": 0.79, "mean_absolute_difference_as_percent_of_the_mean_size": 35.6, "mean_absolute_difference_in_changes_between_members_as_percent_of_their_mean_size": null}}}]}